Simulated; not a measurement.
{"property": "capture of carriers at a defect's level", "host": "β-Si₃N₄", "formula": "Si3N4", "space_group": "P6_3/m", "defect": "C on a site of N next to Hf on a site of Si", "symbol": "C_N–Hf_Si", "level": "(+1/0)", "lies_on": "site 1 of N's 2 kinds (3 Si at a mean 1.73 Å in the crystal)", "method": "Every value is calculated by DFT, and not measured, in our plane-wave PAW DFT code. Each is under its method's name: the screened hybrid HSE06; DD-r²SCAN, which is r²SCAN with a share of 1/ε∞ = 0.248 of unscreened exact exchange; the middle-range hybrid HISS; or plain r²SCAN, whose gap is too narrow. The cell has 168 sites, on r²SCAN's lattice, with one mean-value k-point and smooth cutoffs centred on 480 eV (HSE06 and HISS) and 510 eV (DD-r²SCAN and r²SCAN). Each charge's start came from a search of many sites, shapes and spins in r²SCAN and HSE06, on an earlier build. HSE06 relaxed those starts. To find two states that a downhill path joins, one charge's structure is then given the other charge and relaxed. Each method relaxed both states at those spins, and followed each along the line through the minima, with closed shells kept unpolarised. Lower electronic states were searched for at both minima's structures, and not at the other points. The points take a looser SCF tolerance than the default, which moved a test's energy by under 0.2 meV. Where the carrier leaves its orbital on the defect, the difference of the two curves is extended as a straight line. Levels have Kumagai and Oba's correction (Phys. Rev. B 89, 195205), and count from that method's own band edges. The ions beyond the cell are added, as a second vibration that a point charge displaces, to the relaxation energies, Huang–Rhys factors, light, barriers and cross-sections. Cross-sections follow Alkauskas, Yan and Van de Walle (Phys. Rev. B 90, 075202), on each method's anharmonic curves. All take HSE06's electron–phonon coupling with the bands within 26 meV of the edge, uncorrected for the cell's charge, and a point charge's Sommerfeld factor at HSE06's harmonic mean mass. That analysis is by our own code. There is no spin–orbit coupling, dispersion term, vibrational entropy or narrowing of the gap by vibrations.", "lab_check": {"result": "This kind missed most of the marks that were set before it was compared with measurements. Only its levels passed. The figures are HSE06's, mostly for Si, Ge and GaN, and no gate oxide or silicon nitride was checked.", "levels": "Passed in HSE06 and DD-r²SCAN, and missed in the other two. 55 of 57 were found, and missed by 0.13 eV on average (10% of the gap), and by up to 0.67. DD-r²SCAN's missed by 0.13, HISS's by 0.18 and r²SCAN's by 0.28. Differences within a host missed by 0.14 eV, which is 90% of their mean size, though those over 0.2 eV had the right sign in 93% of pairs. The only three in oxides (Ga₂O₃ and ZnO) were all about 0.4 eV too shallow (34 to 71% of their depth). HSE06's gaps of GaN and AlN are 8% too narrow, and the other hybrids' 5 to 16% too wide. Oxides' gaps may be further off.", "relaxation_energies": "Missed. 20 were too large by 0.17 eV on average (53% of the measured mean), as an offset and not a factor, and the other hybrids' were larger still. In GaN about 0.07 eV of that comes from how the measured ones are defined. Changes within a host were good to 28%, and those over 0.1 eV had the right sign in 96% of pairs. Ten phonon energies were 37% too low, largely as they leave out the ions beyond the cell.", "light": "Missed. All 16 energies were too low, by 0.45 eV on average (17%; DD-r²SCAN's missed by 12% and HISS's by 11%) and by up to 1.3 in ZnO, though changes over 0.2 eV within a host all had the right sign. Ten widths in GaN were within 11% on average, but their order was unreliable.", "cross_sections": "Missed badly. 30 of 44 got a value. The 16 that release under three times their relaxation energy were off by a median factor of 10, and by up to 10⁵. The other 14 were off by a median factor of about 6,000, and by up to 10¹⁰ or more, nearly all too low, as were all 7 at attractive centres.", "barriers": "Missed. The cross-sections' own had a value for only 11, which missed by 0.02 eV on average, or as much as their size. Of the 16 classical barriers on the curves, 8 were under 0.1 eV, and the rest were 0.12 to 2.3 eV. So a high barrier or a small cross-section here doesn't show that the real capture is slow."}, "known_error": "A random sample, of 69 levels of 25 defects, was repeated in HSE06 in a cell about twice as large, at one k-point. In gaps over 2 eV the levels moved by 0.3% of the gap on average, the relaxation energies by 1.5% of their mean and the barriers by 5% of theirs. In narrower gaps those were 1.3%, 7% and 27%, the last mostly in a few cases. Cross-sections typically moved under twofold, but at worst by over 10⁵ (in Ge). By the later, fuller set of those repeats, about one in nine distances between the minima, and one in seven Huang–Rhys factors, moved by 10% or more. Searching 26 crossings in all coordinates changed their barriers by about 20% of their mean, and lowered 5 by over 0.1 eV. In a small cell, VASP's HSE06 repeated 172 sums of the two relaxation energies to 0.3% of their mean in the wider gaps, and to 0.5% in the narrower. In one more it ended in another electronic state, and was 55% higher. A barrier that rests on an extended curve is rough. Searching 61 defects again, with three times the random moves, found a lower state at 7 of their 183 stable charges (4%).", "definitions": "Q is the mass-weighted distance along the straight line from the higher charge's minimum (x = 0) to the lower's (x = 1). A charge's relaxation energy is its energy at the other's structure above its own minimum. Its phonon energy is from the cell's curvature along Q about that minimum, and its Huang–Rhys factor counts the phonons in its relaxation. A barrier on the curves is the least classical energy at which the two states meet, with the carrier at its band's edge. Tunnelling or a crossing off the line can make a real activation energy far lower, and a repulsive centre's field adds to it. Marcus's is (released − λ)²/4λ, for the mean relaxation energy λ, where the two are within twofold. A capture is inverted if it releases more than the final charge's relaxation energy. Light's energies are vertical ones, between the level and that band's edge. They're given where they lie in the gap and both charges keep the carrier on the defect, and don't show that it glows. A width is at half height, for a Gaussian. It takes one vibration along the line for all those in the cell, and so is narrower than they would give wherever soft and stiff ones both take part. A cross-section is for direct capture by many phonons alone, into one final structure, and is the coefficient over √(3kT/m), with the density-of-states mass. It leaves out capture through excited or hydrogen-like states, other vibrations, Auger capture and light, so a real one can be far larger. The carrier is taken to be in its band, though many oxides trap holes by themselves. A host's atom between the sites, with an empty site beside it, has sometimes just swung aside by about 1 Å, with its bonds whole. A small v is a vacancy.", "notes_with_values_in_HSE06_unless_they_name_another_method": ["Some of these results are doubtful; see the notes after them."], "band_gap_eV": {"HSE06": 5.77, "DD-r²SCAN": 6.95, "HISS": 6.62, "r²SCAN": 4.99}, "level_above_valence_band_eV": {"HSE06": 1.36, "DD-r²SCAN": 1.59, "HISS": 1.63, "r²SCAN": 0.52}, "distance_between_the_minima_u½Å": {"HSE06": 4.09, "DD-r²SCAN": 4.0, "HISS": 4.05, "r²SCAN": 3.97}, "longest_move_of_an_atom_Å": {"HSE06": 0.77, "DD-r²SCAN": 0.75, "HISS": 0.76, "r²SCAN": 0.74}, "part_of_each_relaxation_energy_from_ions_beyond_the_cell_eV": 0.21, "states": [{"charge": 1, "net_spin_μB": 0, "structure_in_HSE06": "One C lies 0.79 Å from a 3-fold site of N, with 1 N at 1.63 Å, 2 Si at 1.87 to 1.88 Å and 1 Hf at 2.15 Å. One Hf lies on a 4-fold site of Si, with 3 N at 1.96 to 1.98 Å and 1 C at 2.15 Å. Those two atoms are 2.15 Å apart.", "relaxation_energy_eV": {"HSE06": 1.43, "DD-r²SCAN": 1.36, "HISS": 1.51, "r²SCAN": 0.97}, "phonon_energy_meV": {"HSE06": 73, "DD-r²SCAN": 70, "HISS": 75, "r²SCAN": 65}, "Huang_Rhys_factor": {"HSE06": 18.0, "DD-r²SCAN": 18.0, "HISS": 19.0, "r²SCAN": 13.0}}, {"charge": 0, "net_spin_μB": 1, "structure_in_HSE06": "One C lies on a 3-fold site of N, with 2 Si at 1.78 Å and 1 Hf at 2.06 Å. One Hf lies on a 4-fold site of Si, with 3 N at 1.98 Å and 1 C at 2.06 Å. Those two atoms are 2.06 Å apart.", "relaxation_energy_eV": {"HSE06": 2.91, "DD-r²SCAN": 3.22, "HISS": 3.3, "r²SCAN": 2.96}, "phonon_energy_meV": {"HSE06": 37, "DD-r²SCAN": 39, "HISS": 40, "r²SCAN": 37}, "Huang_Rhys_factor": {"HSE06": 76.0, "DD-r²SCAN": 79.0, "HISS": 79.0, "r²SCAN": 76.0}}], "electron_capture": {"reaction": "C_N–Hf_Si(+1) + e⁻ → C_N–Hf_Si(0)", "centre": "attractive", "energy_released_eV": {"HSE06": 4.41, "DD-r²SCAN": 5.36, "HISS": 4.99, "r²SCAN": 4.46}, "barrier_on_the_curves_eV": {"HSE06": "not found, as the level stops moving", "DD-r²SCAN": "not found, as the level stops moving", "HISS": "not found, as the level stops moving", "r²SCAN": "not found, as the level stops moving"}, "emitted_light_eV": {"HSE06": 1.5, "DD-r²SCAN": 2.14, "HISS": 1.69, "r²SCAN": 1.51}, "its_width_at_0_K_eV": {"HSE06": 0.53, "DD-r²SCAN": 0.59, "HISS": 0.54, "r²SCAN": 0.6}, "absorbed_light_that_frees_the_carrier_eV": {"DD-r²SCAN": 6.72, "HISS": 6.5}, "no_cross_section": "The curves give none."}, "hole_capture": {"reaction": "C_N–Hf_Si(0) + h⁺ → C_N–Hf_Si(+1)", "centre": "neutral", "energy_released_eV": {"HSE06": 1.36, "DD-r²SCAN": 1.59, "HISS": 1.63, "r²SCAN": 0.52}, "barrier_on_the_curves_eV": {"HSE06": 0.01, "DD-r²SCAN": 0.05, "HISS": 0.02}, "emitted_light_eV": {"DD-r²SCAN": 0.23, "HISS": 0.13}, "absorbed_light_that_frees_the_carrier_eV": {"HSE06": 4.26, "DD-r²SCAN": 4.82, "HISS": 4.93, "r²SCAN": 3.48}, "doubts_on_the_cross_section": "A value over 4.2e-14 cm² passes what s-wave scattering allows at 300 K, so it only shows that the capture is very fast.", "direct_multiphonon_cross_section_at_300_K_cm²": {"HSE06": 1e-13, "DD-r²SCAN": 2.6e-14, "HISS": 3.9e-14, "r²SCAN": 1.8e-16}, "its_range_among_the_hybrids_in_decades": 0.6, "in_HSE06": {"coupling_eV_per_u½Å": 0.038, "coupling_taken_at": "C_N–Hf_Si(+1)", "Sommerfeld_factor_at_300_K": 1.0, "coefficient_at_300_K_cm³_per_s": 1.2e-06, "cross_section_cm²": {"150 K": 1.4e-13, "450 K": 8.5e-14}, "its_activation_energy_near_300_K_eV": -0.01}}, "agreement_between_methods": {"the_level_lies": {"in the gap's lower half": "HSE06, DD-r²SCAN, HISS and r²SCAN"}, "the_electron's_capture_is": {"inverted": "HSE06, DD-r²SCAN, HISS and r²SCAN"}, "the_hole's_capture_is": {"not inverted": "HSE06 and r²SCAN", "inverted": "DD-r²SCAN and HISS"}, "range_of_λ_among_the_hybrids_as_percent_of_its_mean": 10}, "atoms_in_HSE06": {"orbital_that_takes_the_carrier": "By Löwdin's projections at x = 0.43 and one k-point, which can make like atoms differ, it has 48% on C1 (mostly p), 23% on N1 (mostly p) and 7% on Hf1 (mostly d), and 1% on the half of the atoms that is furthest from the defect.", "bonds_and_near_distances_that_change_most_Å_from_+1_to_0": ["N1–C1 1.635 → 2.870", "N1–Hf1 3.062 → 3.423", "Si5–N1 1.926 → 1.749", "Si4–N1 1.883 → 1.747", "Si3–N1 1.870 → 1.746", "N6–Hf1 3.181 → 3.066"], "columns": "atom | place at x = 0, in Å from the defect's middle | move to x = 1, in Å | moments at x = 0 and 1, in μB | Bader charges likewise", "nearest_atoms": ["C1 | 0.18 0.98 0.40 | 0.00 -0.01 -0.77 | 0.00 0.54 | -1.69 -2.08", "Hf1 | -0.18 -0.98 -0.40 | -0.01 -0.08 0.04 | 0.00 0.07 | 2.39 2.36", "N1 | 0.16 0.85 2.03 | -0.01 -0.06 0.47 | 0.00 0.06 | -1.94 -2.36", "Si1 | 1.83 1.57 -0.25 | 0.02 0.01 -0.11 | 0.00 0.06 | 3.12 3.15", "Si2 | -1.31 1.91 -0.25 | -0.01 0.00 -0.12 | 0.00 0.06 | 3.11 3.14", "N2 | -1.01 -1.56 1.28 | -0.03 0.07 0.09 | 0.00 0.01 | -2.18 -2.21", "N3 | 1.65 -1.73 -0.37 | 0.02 -0.01 0.01 | 0.00 0.00 | -2.20 -2.21", "N4 | -1.06 -1.50 -2.10 | 0.02 0.00 0.00 | 0.00 0.01 | -2.22 -2.22", "N5 | -1.50 2.90 1.14 | 0.14 -0.08 -0.03 | 0.00 0.02 | -2.39 -2.39", "Si3 | 1.83 1.53 2.50 | -0.09 -0.06 0.03 | 0.00 0.01 | 3.17 3.19", "Si4 | -1.33 1.90 2.50 | 0.08 -0.07 0.02 | 0.00 0.01 | 3.16 3.19", "Si5 | -0.07 -0.99 2.55 | -0.01 0.05 0.09 | 0.00 0.01 | 3.15 3.19", "N6 | -2.26 -3.39 -0.38 | 0.03 0.03 0.02 | 0.00 0.00 | -2.38 -2.38", "N7 | 0.13 0.74 -3.11 | 0.01 0.04 -0.11 | 0.00 0.06 | -2.37 -2.36"]}, "curves_in_HSE06": {"columns": "x | Q in u½Å | the cell's energy in eV above its own minimum, of C_N–Hf_Si(+1) | of C_N–Hf_Si(0). Brackets mark a point that the curve leaves out, as one charge's electrons are changing their state there or before it, and a dash one that wasn't obtained.", "points": ["-0.35 | -1.43 | 2.684 | 5.698", "-0.28 | -1.16 | 1.461 | 4.524", "-0.21 | -0.84 | 0.623 | 3.697", "-0.16 | -0.66 | 0.345 | 3.397", "0.00 | 0.00 | 0.000 | 2.702", "0.14 | 0.59 | 0.130 | 2.096", "0.29 | 1.17 | 0.381 | 1.441", "0.43 | 1.75 | 0.638 | 0.891", "0.57 | 2.34 | 0.851 | 0.488", "0.71 | 2.92 | 1.011 | 0.214", "0.86 | 3.51 | 1.126 | 0.054", "1.00 | 4.09 | 1.223 | 0.000", "1.23 | 5.04 | 1.419 | 0.146", "1.47 | 6.00 | 1.767 | 0.615", "1.69 | 6.93 | 2.331 | 1.415", "1.93 | 7.88 | 3.186 | 2.610"]}, "host_crystal": {"primitive_cell_Å": ["0.0000 0.0000 -2.9061", "3.8027 -6.5865 0.0000", "-7.6055 0.0000 0.0000"], "supercell_matrix": [[0, 2, 1], [0, 1, -1], [-4, -1, 0]], "nearest_image_Å": 13.2, "means_over_directions_in_r²SCAN": {"optical_permittivity": 4.02, "static_permittivity": 7.75, "mean_longitudinal_optical_phonon_meV": 130}, "masses_of_one_band_and_valley_in_HSE06": {"electron": {"density_of_states": 0.71, "harmonic_mean": 0.47}, "hole": {"density_of_states": 1.0, "harmonic_mean": 0.96}}}, "notes_on_the_results": {"notes_with_values_in_HSE06_unless_they_name_another_method": ["This C_N–Hf_Si(0) lies 0.10 eV above the lowest that was found at that charge, which lies on site 2 of N's 2 kinds (3 Si at a mean 1.74 Å in the crystal). The level between the two charges' lowest states, which needs a change of site, is at 1.26 eV from the valence band's edge.", "In the search for starts this pair at +1 and 0 lay above its separated parts at every Fermi level, so there it isn't bound, and would last only while they can't move.", "In HSE06, DD-r²SCAN, HISS and r²SCAN the level stops moving along the line before it reaches the conduction band. An excited state, which an extended curve may follow, or other motions could still take it there, so this doesn't show that electrons are captured slowly.", "In HSE06, DD-r²SCAN, HISS and r²SCAN the carrier moves to other atoms on the way to the conduction band, and the curves follow it. Its first orbital might still reach the band.", "In HSE06, DD-r²SCAN, HISS and r²SCAN an atom moves by over 0.6 Å, so one straight vibration describes the change only roughly."]}, "run_times": ["HSE06 relaxation and search for lower electronic states in our DFT code, 4 runs (168 atoms): 21 to 31 s each on one H100.", "HSE06 in our DFT code: both charges' relaxations, the points of both curves, and the searches for lower electronic states (168 atoms): 157 s on one H100.", "HSE06 relaxation of the perfect supercell, and band edges in the primitive cell, in our DFT code (168 atoms): 27 s on one H200.", "HSE06 electron–phonon couplings with the band edges in our DFT code (168 atoms): 103 s on one H100.", "DD-r²SCAN in our DFT code: both charges' relaxations, the points of both curves, and the searches for lower electronic states (168 atoms): 255 s on one H100.", "DD-r²SCAN relaxation of the perfect supercell, and band edges in the primitive cell, in our DFT code (168 atoms): 17 s on one H200.", "HISS in our DFT code: both charges' relaxations, the points of both curves, and the searches for lower electronic states (168 atoms): 260 s on one H100.", "HISS relaxation of the perfect supercell, and band edges in the primitive cell, in our DFT code (168 atoms): 37 s on one H200.", "r²SCAN in our DFT code: both charges' relaxations, the points of both curves, and the searches for lower electronic states (168 atoms): 839 s on 32 vCPUs (AMD EPYC 9755).", "r²SCAN relaxation of the perfect supercell, and band edges in the primitive cell, in our DFT code (168 atoms): 12 s on 32 vCPUs (AMD EPYC)."]}